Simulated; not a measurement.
{"formula": "Fe2NbV3(PO4)6", "space_group": "P1", "property": "orbital make-up of the electronic states", "method": {"name": "r²SCAN+U (U = 2.5 eV on Fe and 1 eV on V), with Löwdin's projections of the states", "program": "our DFT code", "known_error": "In our tests on eleven compounds of Cr to Ni, VASP's U, which acts on other orbitals than our DFT code's, gave the d states 1 to 9 points more of the valence edge, in one made the lowest empty state another band's, and moved the d states' centre up by up to 0.4 eV and the anion's p down by up to 0.6 in the five where those were compared, while another choice of orbitals often changes a share by 10 to 60% of itself."}, "notes": ["Our DFT code projects the states on free atoms' orbitals, made orthogonal by Löwdin's method, and our own script averages over energy, so counts and shares are approximate.", "A shell's centre is the mean energy of the middle 80% of its filled states, over all its element's atoms, and its marks are the means around their 10% and 90% points. Its count includes its share of the bonds, so a formally empty shell has one too.", "What a shell has below the lowest energy that is counted, as in the 2s bands of N, O and F, is left out, so its count can be short.", "Energies are from the valence-band top, and states are counted down to −12 eV. A shell may have gaps between its marks, so its centre is a mean and needn't be a level. Weight in a distant band can pull a mark far out, and the centre too.", "The U lowers the filled states of the shell that it acts on and raises the empty ones, so these figures depend on its size.", "The shares of the highest filled and the lowest empty state are means over any states that are degenerate with them. Those within 0.3 eV can differ, since a flatter band nearby can outweigh that state.", "The rest of the states lies in shells that aren't named, such as most elements' outer s, or in no orbital, as between the atoms. Most metals' empty p shells aren't projected on, so their neighbours' counts and shares take in part of that weight.", "The remaining notes are on the crystal's structure and ground state.", "In our tests on oxides, the gap in r²SCAN with a U missed measured ones by 0.5 eV on average, and was about as often too wide as too narrow.", "r²SCAN+U can choose the wrong magnetic order, or give one to a crystal that really has none.", "With a U, an order of the d orbitals can distort a crystal far more than it really does."], "caution": "The crystal's structure or ground state is in some doubt; see the notes after the results.", "values": {"filled_shells": {"Fe 3d": {"electrons_per_atom": 6.1, "centre_eV": -4.07, "lower_mark_eV": -6.6, "upper_mark_eV": -1.1}, "Nb 4d": {"electrons_per_atom": 2.5, "centre_eV": -6.68, "lower_mark_eV": -10.3, "upper_mark_eV": -3.4}, "V 3d": {"electrons_per_atom": 3.0, "centre_eV": -2.37, "lower_mark_eV": -7.3, "upper_mark_eV": -0.1}, "P 3p": {"electrons_per_atom": 1.0, "centre_eV": -6.91, "lower_mark_eV": -8.4, "upper_mark_eV": -4.0}, "O 2p": {"electrons_per_atom": 5.0, "centre_eV": -4.75, "lower_mark_eV": -8.4, "upper_mark_eV": -2.3}}, "shares_within_0.3_eV_of_the_valence_band_top_percent": {"V 3d": 72, "O 2p": 20, "Fe 3d": 5, "P 3p": 1, "the rest": 2}, "shares_within_0.3_eV_of_the_conduction_band_bottom_percent": {"Nb 4d": 40, "V 3d": 35, "O 2p": 16, "P 3p": 2, "Fe 3d": 1, "the rest": 5}, "shares_of_the_highest_filled_state_percent": {"V 3d": 70, "O 2p": 26, "P 3p": 1, "Fe 3d": 1, "the rest": 2}, "shares_of_the_lowest_empty_state_percent": {"Nb 4d": 56, "V 3d": 19, "O 2p": 17, "P 3p": 2, "the rest": 6}, "other_spins_edge_below_the_valence_band_top_eV": 0.04, "other_spins_edge_above_the_conduction_band_bottom_eV": 0.01, "top_and_bottom_have_opposite_spins": false}, "structure": {"cell": {"a": 8.447, "b": 8.586, "c": 8.601, "alpha": 60.08, "beta": 60.72, "gamma": 60.69}, "sites": [["Fe", "1a", 0, 0, 0], ["Fe", "1a", 0.4983, 0.5027, 0.5057], ["Nb", "1a", 0.3556, 0.3556, 0.3559], ["V", "1a", 0.1398, 0.1383, 0.1421], ["V", "1a", 0.6429, 0.6419, 0.6413], ["V", "1a", 0.8555, 0.8595, 0.8584], ["P", "1a", 0.0395, 0.7512, 0.461], ["P", "1a", 0.2445, 0.5429, 0.9509], ["P", "1a", 0.4546, 0.035, 0.7543], ["P", "1a", 0.5444, 0.9532, 0.2474], ["P", "1a", 0.7533, 0.459, 0.037], ["P", "1a", 0.9463, 0.2458, 0.5417], ["O", "1a", 0.0086, 0.8038, 0.6182], ["O", "1a", 0.0551, 0.9103, 0.2654], ["O", "1a", 0.0869, 0.736, 0.9463], ["O", "1a", 0.1105, 0.3178, 0.4909], ["O", "1a", 0.1835, 0.3842, 0.9949], ["O", "1a", 0.2433, 0.589, 0.4359], ["O", "1a", 0.2562, 0.0525, 0.9105], ["O", "1a", 0.3149, 0.491, 0.115], ["O", "1a", 0.3877, 0.9981, 0.1803], ["O", "1a", 0.4072, 0.5624, 0.7601], ["O", "1a", 0.4331, 0.2359, 0.5904], ["O", "1a", 0.4912, 0.1156, 0.3171], ["O", "1a", 0.4988, 0.8866, 0.6819], ["O", "1a", 0.5572, 0.7625, 0.4111], ["O", "1a", 0.5897, 0.4332, 0.2373], ["O", "1a", 0.6104, 0.0062, 0.8149], ["O", "1a", 0.6812, 0.4989, 0.887], ["O", "1a", 0.7402, 0.9496, 0.0918], ["O", "1a", 0.7523, 0.4068, 0.5594], ["O", "1a", 0.8078, 0.6166, 0.0086], ["O", "1a", 0.8906, 0.6757, 0.4991], ["O", "1a", 0.9104, 0.2627, 0.0573], ["O", "1a", 0.9443, 0.0877, 0.7354], ["O", "1a", 0.9919, 0.1842, 0.3858]], "relaxed_in": "r²SCAN+U (U = 2.5 eV on Fe and 1 eV on V)", "starting_structure": "a calculated one from the Materials Project"}, "ground_state": {"method": "r²SCAN+U", "program": "our DFT code", "energy_above_hull_meV_per_atom": 24, "magnetic_order": "ferrimagnetic", "kind_of_order_is_decided_in_this_method": false}, "notes_on_the_results": {"notes": ["The remaining notes are on the crystal's structure and ground state.", "The crystal's relaxation began in space group R3 with 36 atoms in the primitive cell, and didn't keep that symmetry.", "The magnetic order is undecided, since the lowest states are too close to rank with confidence.", "The electrons with a U may settle in several states, and this is the lowest that a search found in this cell."]}, "run_times": {"this_property": ["Our DFT code, r²SCAN+U single point with density of states (36 atoms, 4×4×4 k-mesh, 8×8×8 k-mesh for the density of states, spin-polarised): 11 min on 16 vCPUs (AMD EPYC)."]}}